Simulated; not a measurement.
{"formula": "BaFeCr2O8", "space_group": "C2/m", "property": "electronic permittivity and Born charges", "method": {"name": "HSE06 perturbation theory, with the ions held, on the structure from r²SCAN+U (U = 2.5 eV on Fe and 1 eV on Cr), in its magnetic order", "program": "dft", "known_error": "In our tests of HSE06 on 15 magnetic insulators, beside four in which it gave no value or didn't finish, the electronic permittivity was typically 6% from the measured one, and no crystal's mean error was much over 10%, except in two compounds of Eu, whose values were 20 and 51% too high."}, "notes": ["The indices and the reflectance, at normal incidence, hold well below the gap and above the vibrations, and the polarisability is by Clausius and Mossotti's relation. A single permittivity is a mean over directions, and the single index and the reflectance follow from the mean electronic permittivity. The principal indices are listed lowest first, and the birefringence is their spread.", "Tensors have x along a and y in the plane of a and b, and a Born tensor is that of the atom at its site's listed position, with a row for each direction of the field. An element's sites are numbered in the structure's order.", "The structure's stability wasn't tested in HSE06.", "The remaining notes are on the crystal's structure and ground state.", "In our tests on oxides, the gap in r²SCAN with a U missed measured ones by 0.5 eV on average, and was about as often too wide as too narrow.", "r²SCAN+U can choose the wrong magnetic order, or give one to a crystal that really has none."], "caution": "Some of these results are doubtful; see the notes after them.", "values": {"electronic_permittivity": 5.09, "refractive_index": 2.26, "principal_refractive_indices": [1.865, 2.081, 2.733], "birefringence": 0.868, "reflectance_below_the_gap": 0.149, "electronic_polarisability_Å3_per_formula_unit": 25.1, "electronic_permittivity_tensor": [[6.8, 0, 1.49], [0, 4.33, 0], [1.49, 0, 4.15]], "born_charges_e": [{"site": "Ba", "mean": 3.02, "tensor": [[2.17, 0, 1.73], [0, 3.0, 0], [-0.46, 0, 3.9]]}, {"site": "Fe", "mean": 1.43, "tensor": [[-0.43, 0, -3.04], [0, 3.43, 0], [-0.97, 0, 1.31]]}, {"site": "Cr", "mean": 3.5, "tensor": [[3.44, 0, -0.35], [0, 4.12, 0], [0.05, 0, 2.95]]}, {"site": "O1", "mean": -0.29, "tensor": [[0.25, 0, 0.29], [0, -0.43, 0], [-0.06, 0, -0.68]]}, {"site": "O2", "mean": -1.48, "tensor": [[-0.56, 0, -0.39], [0, -0.71, 0], [1.32, 0, -3.16]]}, {"site": "O3", "mean": -1.98, "tensor": [[-2.0, -2.37, 0.55], [-1.32, -3.09, 0.12], [-0.3, -0.46, -0.86]]}]}, "structure": {"cell": {"a": 8.575, "b": 5.506, "c": 7.751, "beta": 95.17}, "sites": [["Ba", "2a", 0, 0, 0], ["Fe", "2c", 0, 0, 0.5], ["Cr", "4i", 0.3758, 0, 0.7149], ["O", "4i", 0.2342, 0, 0.5627], ["O", "4i", 0.3127, 0, 0.9083], ["O", "8j", 0.0163, 0.2515, 0.3033]], "relaxed_in": "r²SCAN+U (U = 2.5 eV on Fe and 1 eV on Cr)", "starting_structure": "a calculated one, made by putting other elements into a structure from the Materials Project or the Crystallography Open Database and relaxing it with the learned potential PET-OMat"}, "ground_state": {"method": "r²SCAN+U", "program": "dft", "energy_above_hull_meV_per_atom": 56, "magnetic_order": "ferromagnetic", "kind_of_order_is_decided_in_this_method": false}, "notes_on_the_results": {"notes": ["Where the gap without exact exchange is narrow or closed, as it is here, HSE06's electronic permittivity can be far off.", "The remaining notes are on the crystal's structure and ground state.", "The magnetic order is undecided, since the lowest states are too close to rank with confidence.", "The gap depends on the order: in r²SCAN+U and on the same k-points, another state, with opposed spins and no net moment, has a gap that is 0.05 eV wider."]}, "run_times": {"this_property": ["HSE06 single point (12 atoms, 48 k-points, spin-polarised): 2.5 min on 16 vCPUs (Intel Xeon).", "HSE06 DFPT permittivity and Born charges with their ground state (12 atoms, 48 k-points, further k-points of its own for the field's response, spin-polarised): 6.7 min on 32 vCPUs (Intel Xeon).", "Together these used 4.2 vCPU-hours."]}}